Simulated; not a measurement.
{"material": "A free film of polar orthorhombic (Pca2₁) ZrO2 with (011) faces, 4 layers of cations thick, at its crystal's own lattice, with 1 × (F⁻ added on the polarisation's positive face and O replaced by F on its negative one) in the cell", "series": ["A free film of polar orthorhombic (Pca2₁) ZrO2 with (011) faces, at its crystal's own lattice, with 1 × (F⁻ added on the polarisation's positive face and O replaced by F on its negative one) in the cell. What changes is the thickness.", "A free film of polar orthorhombic (Pca2₁) ZrO2 with (011) faces, 4 layers of cations thick, at its crystal's own lattice. What changes is what cancels the polarisation's bound charge.", "A free film of a compound in the phase polar orthorhombic (Pca2₁) with (011) faces, 4 layers of cations thick, at its crystal's own lattice, with 1 × (F⁻ added on the polarisation's positive face and O replaced by F on its negative one) in the cell. What changes is the compound."], "method": "Plane-wave PAW DFT in VASP 6.6.1, with static nuclei and a 600 eV cutoff, on a neutral periodic film of Zr8O15F2 with 14 Å of vacuum and a dipole correction. It was cut from the crystal's r²SCAN+rVV10 structure (indexed on a cell of 5.273, 5.062 and 5.085 Å at 90.0°, 90.0° and 90.0°), with a face of 5.273 × 7.175 Å at 90.0°. Energies are on a 2×1 k-mesh that is shifted off Γ. Levels are on a 2×2 one with Γ, which can miss a band's edge, and so are HSE06's energies, as differences from r²SCAN+rVV10's. One-shot HSE06 is HSE06's energy and levels on r²SCAN+rVV10's orbitals, without self-consistency. There is no vibrational energy, substrate or electrode. The learned potential PET-MAD, with an electrostatic term of ours, relaxed 768 arrangements of a face on 1 cut of the crystal, with the inside held, and then 30 whole films. With its steps, r²SCAN+rVV10 relaxed 1 structure. No larger cell was searched, and no other phase unless the film fell into it. Every atom was free, with no symmetry. The other functionals' values are single points on that structure and on its crystal's. By our own marks, a film keeps its phase if at most a twentieth of its middle layers' bonds break, as few are new, and as vectors they lie within 0.35 Å of the crystal's on average. A bond that moves by over 1.2 Å counts as broken.", "known_errors": ["We have no measured energy for this sort of ending.", "The crystals' ionisation energies in HSE06, one-shot or self-consistent, against 9 from photoemission on oxides and GaN: 7% off on average (our mark is 10%), and 3 are too large in size; the changes between them are 71% off (mark 50%), and 24 of 27 go the right way. This missed our marks.", "A search with twice the effort, from another seed, found a lower form, by over 0.02 J/m², in 3 of 34 films with an ending or moved ions that keep their phase. The largest gain was 0.09 J/m², or 8% of their mean surface energy.", "The records give the forms so found, but a film with no such start may have missed as much.", "In PBEsol, Quantum ESPRESSO's energies for each area differ from VASP's by 1.1% on average, in 82 of our bare films.", "On average over the 319 of our bare ZrO2 films that had both, one-shot HSE06 differs from self-consistent HSE06 by 0.2% in the energy for each area, +0.05 eV (+0.6%) in the ionisation energy and +0.12 eV (+2.4%) in the gap."], "doubts": ["Some of these results are doubtful; see the notes after them."], "thickness_at_the_crystal's_density_nm": 0.72, "r²SCAN+rVV10_phase": "Of the 31 bonds that its middle has as cut, it has broken 0, and it has made 1 new. As vectors they lie 0.24 Å from the crystal's. The coordination there is 6.5. So it keeps its phase.", "energies": {"about": "The film's energy over that of its crystal and the gases, for the area of its two faces, so it's their mean. The cell takes up 2 HF and gives off 1 H2O, as free molecules at 0 K.", "surface_energy_J_per_m2": {"r²SCAN+rVV10": 1.028, "r²SCAN": 0.809, "PBEsol": 0.759, "LDA": 0.94, "one-shot HSE06": 0.726, "HSE06": 0.724, "spread_as_percent_of_the_main_value": 30}, "the_compound's_usual_phase": "monoclinic (P2₁/c)", "the_film's_energy_over_that_phase's_crystal_and_the_gases_meV_per_cation": {"r²SCAN+rVV10": 641.5, "r²SCAN": 527.3, "PBEsol": 500.5, "LDA": 595.1, "one-shot HSE06": 491.0, "HSE06": 490.0}, "its_own_crystal's_part_of_that_meV_per_cation": {"r²SCAN+rVV10": 34.8, "r²SCAN": 50.0, "PBEsol": 52.3, "LDA": 40.1, "one-shot HSE06": 62.4, "HSE06": 62.7}, "energy_of_the_change_from_the_bare_film_eV": {"for": "each pair of charges", "r²SCAN+rVV10": -1.843, "r²SCAN": -1.774, "PBEsol": -1.513, "LDA": -1.702, "one-shot HSE06": -1.628, "HSE06": -1.616, "methods_agree_on_the_sign": "yes"}}, "r²SCAN+rVV10_stress": {"about": "The film's stress beyond its crystal's, as the mean of its two faces. It's positive where a face would shrink, and x is along the cell's first axis.", "surface_stress_N_per_m": {"xx": -0.66, "yy": 3.3, "xy": 0.05}}, "r²SCAN+rVV10_polarisation": {"the_crystal's_bound_charge_by_formal_charges": "0.91 e on each face of the cell (39 μC/cm²), positive on the bottom", "opposite_charge_of_the_moved_ions_e": 1, "cations'_mean_shift_against_the_anions_along_x_y_and_the_normal_A": {"in_the_crystal": [0.0, 0.205, -0.204], "in_the_film's_middle": [-0.01, 0.231, -0.223]}, "about_that_shift": "The film's is the crystal's, plus the mean change in each middle cation's offset from the centre of the 8 anions that are its nearest in the unstrained crystal.", "that_shift_in_the_middle_along_the_crystal's_as_percent_of_it": 111}, "levels_eV": {"the_top's_vacuum_over_the_bottom's": {"r²SCAN+rVV10": -1.8, "r²SCAN": -1.8, "PBEsol": -1.68, "LDA": -1.67, "HSE06": -1.92}, "about_the_edges": "Against the vacuum beside each face. The film's own edges are its last filled and first empty levels, wherever in the film they lie. The crystal's edges are those of the bulk, placed by the mean potential at the middle layers' cations, so they leave out surface states and confinement.", "the_film's_own_edges": {"r²SCAN+rVV10": {"top": {"ionisation_energy": 6.47, "electron_affinity": 2.34}, "bottom": {"ionisation_energy": 8.27, "electron_affinity": 4.14}, "gap": 4.13}, "one-shot HSE06": {"top": {"ionisation_energy": 7.22, "electron_affinity": 1.89}, "bottom": {"ionisation_energy": 9.02, "electron_affinity": 3.68}, "gap": 5.33}, "HSE06": {"top": {"ionisation_energy": 7.13, "electron_affinity": 1.96}, "bottom": {"ionisation_energy": 9.05, "electron_affinity": 3.87}, "gap": 5.17}}, "the_crystal's_edges": {"r²SCAN+rVV10": {"top": {"ionisation_energy": 6.63, "electron_affinity": 2.25}, "bottom": {"ionisation_energy": 8.43, "electron_affinity": 4.04}, "gap": 4.38}, "one-shot HSE06": {"top": {"ionisation_energy": 7.38, "electron_affinity": 1.77}, "bottom": {"ionisation_energy": 9.18, "electron_affinity": 3.57}, "gap": 5.61}, "HSE06": {"top": {"ionisation_energy": 7.33, "electron_affinity": 1.83}, "bottom": {"ionisation_energy": 9.25, "electron_affinity": 3.75}, "gap": 5.5}}}, "r²SCAN+rVV10_structure": {"about": "Coordinations are Hoppe's effective ones, with their weighted bond lengths. An anion's charge is Bader's, with its hydrogens'. A face's anions are those down to 1.2 Å under its outer layer of cations.", "space_group_within_0.05_A": "P1", "its_cut_leaves_two_like_faces": false, "the_crystal": {"coordination": 6.8, "bond_A": 2.148, "bader_charge_e": 2.68, "anions": ["4 O on 3 cations at 2.12 Å, -1.33 e", "4 O on 4 cations at 2.19 Å, -1.35 e"]}, "layers_of_cations_from_the_top": {"coordination": [5.1, 6.6, 6.4, 5.6], "bond_A": [2.084, 2.144, 2.139, 2.084], "bader_charge_e": [2.62, 2.68, 2.65, 2.65]}, "spacings_between_them_A": [1.559, 2.065, 1.361], "their_changes_from_the_crystal's_percent": [-13.1, 15.1, -24.1], "each_face's_anions_and_any_foreign_ones_inside": {"top": ["1 F on 2 cations at 2.22 Å, -0.80 e", "1 O on 2 cations at 2.01 Å, -1.26 e", "3 O on 3 cations at 2.13 Å, -1.31 e"], "bottom": ["1 F on 1 cation at 1.91 Å, -0.69 e", "1 O on 2 cations at 1.98 Å, -1.25 e", "3 O on 3 cations at 2.11 Å, -1.29 e"]}, "cell_A": [[5.273, 0.0, 0.0], [0.0, 7.175, 0.0], [0.0, 0.0, 21.9]], "fractional_positions": {"O": "0.4307 0.9769 0.6813; 0.2737 0.5063 0.6562; 0.7329 0.4634 0.6467; 0.1247 0.2116 0.5989; 0.2302 0.7597 0.5719; 0.6205 0.1321 0.5714; 0.7275 0.7198 0.5586; 0.8478 0.3798 0.5070; 0.3105 0.4712 0.5017; 0.2524 0.0179 0.4887; 0.7553 0.9692 0.4726; 0.6774 0.6156 0.4214; 0.1664 0.7371 0.4196; 0.2554 0.2534 0.4018; 0.7718 0.2429 0.3996", "F": "0.8835 0.8748 0.6495; 0.9904 0.9456 0.3187", "Zr": "0.4577 0.2317 0.6447; 0.5105 0.7315 0.6396; 0.0100 0.4996 0.5847; 0.9627 0.9813 0.5572; 0.4672 0.7439 0.4807; 0.5273 0.2357 0.4727; 0.0080 0.4729 0.4273; 0.0244 0.0211 0.4018"}}, "notes_on_the_results": {"doubts": ["The bare film leaves this phase, so the energy of the change from it includes that, and is only rough. "]}, "run_times": ["a crystal's r²SCAN+rVV10 relaxation in VASP, with steps from PET-MAD, 10 runs (12 to 24 atoms): 274 to 1,537 s each on 16 vCPUs (AMD EPYC, Intel Xeon).", "a search of the faces with the learned potential PET-MAD, 5 runs (24 to 25 atoms): 175 to 379 s each on 16 vCPUs (AMD EPYC, Intel Xeon).", "a film's r²SCAN+rVV10 relaxation in VASP, with steps from PET-MAD, 7 runs (24 to 25 atoms): 360 to 2,162 s each on 8 vCPUs (AMD EPYC, Intel Xeon).", "relaxations with the learned potential PET-MAD, 2 runs (24 to 25 atoms): 44 to 47 s each on 8 vCPUs (AMD EPYC).", "a film's single points in VASP, in r²SCAN+rVV10, r²SCAN, PBEsol and the LDA, with Bader's charges by critic2, 2 runs (24 to 25 atoms): 341 to 560 s each on 8 vCPUs (AMD EPYC).", "a film's one-shot HSE06 single point in VASP, after one in r²SCAN+rVV10, 2 runs (24 to 25 atoms): 180 to 459 s each on 16 vCPUs (AMD EPYC).", "a film's HSE06 single point in VASP, after one in r²SCAN+rVV10, 2 runs (24 to 25 atoms): 1,312 to 1,582 s each on 16 vCPUs (AMD EPYC).", "a crystal's single points in VASP, in r²SCAN+rVV10, r²SCAN, PBEsol and the LDA, with Bader's charges by critic2 (12 atoms): 174 s on 8 vCPUs (AMD EPYC).", "a crystal's one-shot HSE06 single point in VASP, after one in r²SCAN+rVV10, 3 runs (12 atoms): 171 to 197 s each on 8 vCPUs (AMD EPYC).", "a crystal's HSE06 single point in VASP, after one in r²SCAN+rVV10, 3 runs (12 atoms): 850 to 1,197 s each on 32 vCPUs (AMD EPYC).", "a crystal's single points in VASP, in r²SCAN+rVV10, r²SCAN, PBEsol and the LDA, with Bader's charges by critic2, 2 runs (12 atoms): 179 to 240 s each on 16 vCPUs (AMD EPYC).", "a crystal's r²SCAN+rVV10 relaxation in VASP, with steps from PET-MAD, 2 runs (12 atoms): 330 to 446 s each on 8 vCPUs (Intel Xeon).", "a molecule's r²SCAN+rVV10 relaxation in VASP, and its single points in the other functionals, 2 runs (2 to 3 atoms): 457 to 496 s each on 16 vCPUs (AMD EPYC)."]}